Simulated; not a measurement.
{"formula": "C16H8Cl2N2O2S2", "space_group": "P-1", "property": "spin–orbit splittings at the band edges", "method": {"name": "r²SCAN with spin–orbit coupling", "program": "dft", "known_error": "In our tests on 11 semiconductors with no atom heavier than tellurium, r²SCAN's split-off energies were typically 5% under the measured ones (in Carrier and Wei, arXiv:cond-mat/0403409), while its gaps are usually too narrow, and its spin splittings have had only one test against measurement (Sakano et al., arXiv:1205.3005)."}, "notes": ["The bands, and so the gap, were made self-consistent with spin–orbit coupling, with no atom moved.", "The crystal has an inversion, which with time reversal keeps every level twofold, so no band's spins are split.", "Coordinates of k are in the reciprocal axes of the conventional cell."], "caution": "The crystal's structure or ground state is in some doubt; see the notes after the results.", "structure": {"cell": {"a": 4.553, "b": 7.791, "c": 10.322, "alpha": 92.57, "beta": 100.22, "gamma": 94.64}, "sites": [["C", "2i", 0.0189, 0.036, 0.2456], ["C", "2i", 0.072, 0.6288, 0.6754], ["C", "2i", 0.0968, 0.3441, 0.2262], ["C", "2i", 0.1409, 0.1761, 0.1869], ["C", "2i", 0.1437, 0.9376, 0.6552], ["C", "2i", 0.1856, 0.7694, 0.6164], ["C", "2i", 0.4289, 0.4461, 0.039], ["C", "2i", 0.4441, 0.2596, 0.0207], ["H", "2i", 0.0564, 0.9063, 0.2137], ["H", "2i", 0.109, 0.4991, 0.6439], ["H", "2i", 0.2368, 0.045, 0.6082], ["H", "2i", 0.3456, 0.0185, 0.0725], ["O", "2i", 0.4122, 0.797, 0.0617], ["N", "2i", 0.3069, 0.1454, 0.09], ["S", "2i", 0.2451, 0.5295, 0.1618], ["Cl", "2i", 0.3776, 0.7338, 0.488]], "relaxed_in": "r²SCAN+rVV10", "starting_structure": "a measured one from the Crystallography Open Database"}, "values": {"r²SCAN_gap_without_the_coupling_eV": 1.23, "r²SCAN_gap_with_the_coupling_eV": 1.23, "valence_top_at": "zone-boundary point k = (0.5, −0.5, 0)", "conduction_bottom_at": "zone-boundary point k = (0.5, −0.5, 0)", "valence_spin_splitting_meV": 0, "valence_spin_splitting_coefficient_α_eV_Å": 0, "conduction_spin_splitting_meV": 0, "conduction_spin_splitting_coefficient_α_eV_Å": 0}, "ground_state": {"method": "r²SCAN+rVV10", "program": "dft", "energy_above_hull_meV_per_atom": 279, "magnetic_order": "none"}, "notes_on_the_results": {"notes": ["Without the coupling, neither edge is a threefold level that lies clear of the other bands, so no split-off energy is given.", "The remaining notes are on the crystal's structure and ground state.", "In our tests on crystals of molecules, so narrow a gap in r²SCAN+rVV10 was typically 25 to 40% narrower than HSE06's, which may itself be too narrow."]}, "run_times": {"this_property": ["r²SCAN single point, 2 runs (32 atoms): 7 s (30 k-points) and 12 s (120 k-points) on 16 vCPUs (AMD EPYC).", "r²SCAN single point with band energies, 3 runs (32 atoms, 30 k-points): from 8 s (bands at 24 k-points) to 14 s (bands at 131 k-points) on 16 vCPUs (AMD EPYC), summing to 32 s.", "r²SCAN+SOC single point with band energies (32 atoms, 30 k-points, with a search for the band edges over many further k-points): 18 s on 16 vCPUs (AMD EPYC).", "Together these used 18 vCPU-minutes."]}}